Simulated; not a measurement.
{"material": "amorphous Hf₈₂Si₁₈ oxide", "nominal_atomic_percent": {"Hf": 27.33, "O": 66.67, "Si": 6.0}, "how_its_cells_were_made": "The learned potential PET-MAD-S 1.6 cooled 6 melts of about 100 atoms (starting temperature 3900 to 4400 K) at 87 to 98 K/ps, with its pressure corrected to DFT's, to 45% of their starting temperature, and then to 300 K in a few ps. VASP, in r²SCAN+rVV10 without spin, then relaxed each glass's atoms and volume at 0 K. Springs kept the hot anions from pairing. So fast a quench leaves more disorder than a real glass has, and the composition may really crystallise or unmix.", "cell": "Number 5 of 6. One cell's values scatter about the glass's.", "atoms_in_the_cell": {"Hf": 28, "O": 68, "Si": 6}, "structure": {"method": "A learned potential's quench, last relaxed in r²SCAN+rVV10 by our DFT code.", "cubic_cell_side_angstrom": 10.861, "positions_angstrom": {"Hf": [[1.29, 2.84, 5.24], [0.18, 8.46, 5.17], [7.07, 1.81, 1.73], [4.67, 6.3, 2.32], [2.52, 9.41, 7.59], [1.75, 0.26, 2.87], [6.03, 1.48, 5.45], [7.76, 5.53, 1.06], [1.35, 9.78, 10.48], [3.17, 1.62, 7.95], [9.54, 0.55, 4.23], [4.01, 2.57, 2.49], [8.91, 2.12, 7.01], [4.55, 9.08, 4.51], [4.59, 0.38, 0.2], [2.89, 6.36, 5.59], [8.87, 5.82, 6.84], [9.45, 9.29, 7.83], [7.81, 8.14, 4.36], [6.79, 9.03, 1.2], [7.67, 4.42, 3.93], [9.27, 0.59, 10.2], [2.24, 4.72, 8.71], [0.18, 5.71, 3.84], [10.11, 3.14, 2.1], [4.14, 8.1, 10.24], [9.89, 8.76, 1.73], [6.2, 8.39, 7.68]], "O": [[3.13, 6.95, 0.98], [9.03, 2.71, 9.03], [1.01, 3.03, 1.12], [6.28, 8.25, 5.74], [2.65, 2.57, 9.78], [8.56, 9.95, 0.59], [4.21, 4.67, 9.11], [4.39, 9.01, 8.27], [5.17, 10.66, 5.6], [7.07, 10.11, 8.16], [9.23, 5.06, 2.75], [2.55, 1.99, 3.93], [6.22, 8.7, 3.19], [0.46, 10.21, 4.31], [8.82, 3.94, 6.13], [10.52, 1.66, 5.81], [1.48, 7.26, 4.31], [10.84, 1.41, 2.98], [5.54, 6.89, 8.93], [9.09, 9.16, 5.7], [2.58, 0.36, 6.62], [6.02, 0.01, 1.62], [8.99, 1.83, 0.95], [8.19, 7.63, 7.81], [5.67, 9.48, 10.43], [7.87, 6.2, 5.04], [3.23, 9.95, 3.41], [0.57, 7.8, 0.7], [6.9, 1.77, 7.52], [6.64, 5.92, 2.85], [8.67, 9.87, 3.16], [1.97, 3.15, 7.19], [4.16, 7.07, 4.01], [10.41, 6.47, 5.86], [5.62, 7.32, 0.8], [3.99, 4.49, 2.42], [9.34, 0.4, 8.09], [5.21, 2.26, 0.86], [7.21, 1.02, 10.12], [9.58, 5.3, 8.63], [9.88, 7.65, 3.52], [4.92, 0.89, 8.99], [0.58, 10.14, 1.52], [6.42, 4.69, 7.71], [10.29, 9.53, 9.67], [8.43, 2.31, 3.38], [1.01, 5.65, 2.06], [0.45, 3.56, 9.48], [3.18, 8.44, 5.94], [5.62, 1.88, 3.48], [6.7, 5.01, 10.32], [8.32, 7.5, 1.25], [7.1, 3.8, 1.94], [7.98, 0.97, 5.5], [1.59, 5.67, 10.28], [2.19, 6.17, 7.44], [4.64, 2.65, 6.72], [4.48, 5.3, 6.11], [3.0, 1.11, 1.43], [1.82, 4.79, 4.93], [0.48, 8.98, 7.13], [6.34, 3.65, 5.27], [10.78, 3.69, 4.0], [2.21, 8.31, 9.38], [3.3, 9.64, 0.43], [0.43, 1.04, 10.36], [2.38, 0.02, 9.08], [9.39, 4.43, 0.29]], "Si": [[6.52, 0.73, 8.69], [9.74, 4.05, 9.6], [5.71, 5.27, 9.09], [1.55, 6.49, 0.79], [1.21, 2.46, 10.5], [5.41, 4.11, 6.52]]}}, "density": {"method": "The volume that VASP's r²SCAN+rVV10 gave after the learned potential's quench.", "known_error": "It was 4% from the measured density (root mean square) in 45 oxide glasses and dense films.", "g_per_cm3": 8.11}, "thermal_conductivity": {"method": "Calculated by the harmonic theory of Allen and Feldman, in r²SCAN+rVV10 without spin, by our plane-wave PAW DFT code. That relaxed the cell's atoms again at its volume, to 0.003 eV/Å, and found its force constants by perturbation theory, at 500 eV and Γ. They were interpolated to 4×4×4 wavevectors, with the long-ranged forces of the Born charges. A mode's diffusivity sums its couplings to the others by the heat flux, and we gave that sum's delta function a Gaussian's standard deviation of 1.2 meV, which is four spacings of the lower half of the modes. The modes have Bose–Einstein statistics, and the structure is frozen at every temperature. Anharmonicity, the long free paths of sound waves, any electrons' heat and a film's interfaces are left out.", "known_error": "It usually reads low, and it failed its check on films. For about 55 bulk oxide glasses at room temperature, it gave a median 0.8 of the measured value, and 0.65 to 1.1 for eight in ten. About a quarter of those were measured as diffusivities, which we multiplied by our own heat capacities. For 19 oxide and nitride films the median was 0.8 too, but that range was 0.5 to 1.6, and it predicted the changes between one laboratory's films no better than assuming none. In–Zn and In–Ga–Zn oxides read 0.45 to 0.75, and no oxide of Hf or Zr could be checked. Other temperatures are nearly unchecked, and the cold values can be much lower still, as Si₃N₄'s was at 100 K.", "at_300_k_w_per_m_k": 0.748, "along_x_y_and_z_at_300_k_w_per_m_k": [0.729, 0.808, 0.706], "by_temperature_w_per_m_k": {"100 K": 0.383, "150 K": 0.517, "200 K": 0.619, "250 K": 0.693, "300 K": 0.748, "400 K": 0.817, "500 K": 0.857, "600 K": 0.882}}, "dielectric_response": {"method": "Perturbation theory in r²SCAN+rVV10 by our DFT code, on a shifted 2×2×2 mesh, with the ions' part from the harmonic modes at Γ. One soft mode can dominate that part in a cell.", "known_error": "These weren't themselves checked against measurements. In 356 oxide cells both constants were a median 2% above those of a method in VASP, whose static constant erred by about 25% against measured oxides. That one was 1.6 to 1.8 times too high for five of nine films with much La or Zr, and only 0.4 to 0.6 of the four highest measured constants, those of Nb₂O₅, SrTa₂O₆, LaLuO₃ and a bismuth borate.", "electronic_dielectric_constant": 3.94, "static_dielectric_constant": 14.8, "mean_born_charges_e": {"Hf": 4.92, "O": -2.35, "Si": 3.72}}, "run_times": ["r²SCAN+rVV10 relaxation, perturbation theory with a field and Allen–Feldman sums in our DFT code (102 atoms): 907 s on 16 vCPUs (AMD EPYC)."]}